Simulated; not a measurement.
{"formula": "Sr2Ru3O10", "space_group": "P-1", "property": "surface energy and band edges", "of": {"face": "(1 0 0)", "termination": "O, with Sr at 0.31 Å beneath it as cut"}, "method": {"name": "r²SCAN on a slab", "program": "dft"}, "notes": ["The cut breaks 10.4 Sr–O (2.49 to 2.82 Å) and 5.2 Ru–O (1.95 Å) bonds per nm², besides 5.2 Sr–O (3.16 Å) contacts, for the two new faces together.", "The slab is bare and stoichiometric. A learned potential (PET-OMat) chose its cut and starting positions, from which r²SCAN relaxed it.", "The remaining notes are on the crystal's structure and ground state.", "r²SCAN can choose the wrong magnetic order, or give one to a crystal that really has none."], "caution": "Some of these results are doubtful; see the notes after them.", "structure": {"cell": {"a": 5.873, "b": 6.193, "c": 6.404, "alpha": 75.56, "beta": 89.77, "gamma": 62.87}, "sites": [["Sr", "2i", 0.3208, 0.3408, 0.8522], ["Ru", "1a", 0, 0, 0], ["Ru", "2i", 0.2526, 0.9964, 0.5002], ["O", "2i", 0.1112, 0.7607, 0.5566], ["O", "2i", 0.1434, 0.6638, 0.0792], ["O", "2i", 0.259, 0.9994, 0.1972], ["O", "2i", 0.2714, 0.974, 0.8086], ["O", "2i", 0.3807, 0.2419, 0.4621]], "relaxed_in": "r²SCAN", "starting_structure": "a calculated one from the Materials Project", "slab": {"atoms": 90, "thickness_A": 15.6, "surface_cell": {"a": 7.72, "b": 9.96, "gamma": 92.0}}}, "values": {"surface_energy_J_per_m2": null, "ionisation_energy_eV": null, "electron_affinity_eV": null}, "ground_state": {"method": "r²SCAN", "program": "dft", "energy_above_hull_meV_per_atom": 80, "magnetic_order": "antiferromagnetic"}, "notes_on_the_results": {"notes": ["More than 3.5 Å below the face, neighbouring atoms move 0.5 Å against each other as the slab relaxes, so it may no longer be a piece of this crystal. So its figures are unreliable, and none is given as a value.", "The remaining notes are on the crystal's structure and ground state.", "The crystal's relaxation began in space group C2/m with 15 atoms in the primitive cell, and didn't keep that symmetry.", "Without a U, the gap in r²SCAN of a compound with moments on an open d shell can be several times too narrow.", "The ground state leaves out spin–orbit coupling, which is strong on Ru, and can change or remove the moments, and with them the order and any gap."], "on_the_method": {"known_error": "None applies, since it gives no value."}}, "run_times": {"this_property": ["The learned potential PET-OMat, first guess at the structure, which DFT may not use (30 atoms): 13 s on 4 vCPUs (AMD EPYC).", "The learned potential PET-OMat, screening and relaxations of candidate slabs, 4 runs: from 89 s (at most 96 atoms, 1 face) to 8.4 min (at most 200 atoms, 7 faces) on 16 vCPUs (AMD EPYC), summing to 17 min.", "r²SCAN relaxation in a fixed cell (60 atoms, 9 k-points, spin-polarised, cell with vacuum, 25 steps): 35 min on 16 vCPUs (AMD EPYC).", "r²SCAN relaxation in a fixed cell, 3 runs (spin-polarised, cell with vacuum): from 2.0 h (90 atoms, 9 k-points, 14 steps) to 3.5 h (90 atoms, 12 k-points, 10 steps) on 32 vCPUs (AMD EPYC), summing to 7.7 h.", "r²SCAN single point, 7 runs (spin-polarised): from 36 s (30 atoms, 84 k-points) to 21 min (90 atoms, 15 k-points, cell with vacuum) on 16 vCPUs, summing to 61 min.", "r²SCAN single point (60 atoms, 15 k-points, spin-polarised, cell with vacuum): 12 min on 32 vCPUs (AMD EPYC).", "r²SCAN relaxation in a fixed cell, with its SCF unconverged, 3 runs (spin-polarised, cell with vacuum): from 17 min (90 atoms, 9 k-points) to 64 min (60 atoms, 12 k-points, 12 steps) on 16 vCPUs (AMD EPYC), summing to 1.9 h.", "r²SCAN single point, with its SCF unconverged (60 atoms, 15 k-points, spin-polarised, cell with vacuum): 25 min on 16 vCPUs (AMD EPYC).", "r²SCAN single point with band energies, 3 runs (spin-polarised): from 26 s (30 atoms, 18 k-points, bands at 1 k-point) to 19 min (90 atoms, 15 k-points, bands at 17 k-points, cell with vacuum) on 16 vCPUs (AMD EPYC), summing to 21 min.", "HSE06 single point with band energies (30 atoms, 18 k-points, bands at 5 k-points, spin-polarised): 16 min on 16 vCPUs (Intel Xeon).", "HSE06 single point, unfinished (60 atoms, 6 k-points, spin-polarised, cell with vacuum): 10 h on 16 vCPUs (AMD EPYC).", "Together these used 489 vCPU-hours.", "These runs were for 3 cuts of its faces together."]}}